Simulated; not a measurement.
{"formula": "BaSO4", "space_group": "Pnma", "property": "point defect", "of": {"defect": "interstitial O"}, "method": {"name": "r²SCAN supercell at one k-point, searched from several starting structures in PBEsol, relaxed in VASP, given its energies by single points in our DFT code, corrected for its size, and set against HSE06's band edges", "program": "VASP 6.6.1 for the supercells' structures, with our DFT code for their energies, our DFT code for the band edges and the permittivity, and pydefect 0.10.1 for the correction", "known_error": "This sort of defect wasn't checked systematically, but donors' levels deeper than 0.1 eV were 0.4 eV from measured ones on average, and anion vacancies' 0.6 eV; formation energies were 0.5 eV off for Schottky and Frenkel pairs, nearly all in halides, and a like calculation of neutral oxygen vacancies was 0.8 eV off. All those tests but the oxygen vacancies' had VASP's energies for the supercells, and not our DFT code's. The cells weren't relaxed again in our DFT code, which would usually change the energies only slightly. A capture's relaxation and emission peak are more sensitive to that."}, "notes": ["Charges from +2 to −2 were calculated, in a supercell of 96 atoms whose images lie 11.4 Å apart. There, at one mean-value k-point, away from Γ, VASP relaxed 16 defect structures with PBEsol, and then, with r²SCAN, the best at each charge that the defect held. A relaxation stops, often at its first step in the second functional, once it is predicted to gain under 4 meV more in the first or 8 meV in the second, and that gain is counted. One that runs out of steps may have up to 50 meV left. The size correction (after Kumagai and Oba) uses a static permittivity of 8.5 to 16.0 by axis.", "The remaining notes are on the crystal's structure and ground state.", "The gap in r²SCAN is typically 20 to 30% too narrow, by our tests."], "caution": "Some of these results are doubtful; see the notes after them.", "structure": {"cell": {"a": 8.905, "b": 5.454, "c": 7.177}, "sites": [["Ba", "4c", 0.1845, 0.25, 0.1578], ["S", "4c", 0.0635, 0.25, 0.6906], ["O", "4c", 0.1851, 0.25, 0.5502], ["O", "4c", 0.4135, 0.25, 0.8941], ["O", "8d", 0.0807, 0.0291, 0.8115]], "relaxed_in": "r²SCAN", "starting_structure": "a measured one from the Crystallography Open Database"}, "values": {"host_band_gap_eV": 8.12, "stable_charges": [2, 1, 0, -1, -2], "transition_levels": [{"charges": "+2/+1", "above_valence_band_eV": 0.36, "below_conduction_band_eV": 7.76}, {"charges": "+1/0", "above_valence_band_eV": 1.46, "below_conduction_band_eV": 6.65}, {"charges": "0/-1", "above_valence_band_eV": 3.16, "below_conduction_band_eV": 4.96}, {"charges": "-1/-2", "above_valence_band_eV": 4.23, "below_conduction_band_eV": 3.89}], "formation_energy_with_fermi_level_at_valence_band_top_eV": {"+2": 1.44, "+1": 1.8, "0": 3.26, "-1": 6.42, "-2": 10.65}, "formation_energy_with_fermi_level_in_mid_gap_eV": 2.36, "growth_for_these_energies": {"favours_the_defect": "most", "chemical_potentials_from_elements_at_0_K_eV": {"O": -1.1}, "in_equilibrium_with": ["O₂ gas at 1000 K and 1 bar"]}, "opposite_growth": {"chemical_potentials_from_elements_at_0_K_eV": {"O": -2.46}, "in_equilibrium_with": ["solid BaS from the Materials Project"], "adds_to_formation_energy_eV": 1.36}, "unpaired_electrons": {"+2": 0, "+1": 1, "0": 0, "-1": 1, "-2": 0}, "capture_of_a_carrier": {"charge_before": -2, "captures": "hole", "zero_phonon_line_eV": 4.23, "relaxation_energy_eV": 1.68, "mean_phonon_energy_meV": null, "huang_rhys_factor": null, "classical_barrier_to_nonradiative_capture_eV": null, "emission_peak_if_radiative_eV": 2.56, "emission_width_at_300_K_eV": 0.75}}, "ground_state": {"method": "r²SCAN", "program": "our DFT code", "energy_above_hull_meV_per_atom": 0, "magnetic_order": "none"}, "notes_on_the_results": {"notes": ["Aligned by the mean electrostatic potential, HSE06's valence-band top lies 0.84 eV below r²SCAN's, and its conduction-band bottom 0.32 eV above r²SCAN's, whose gap is 6.96 eV with the supercell's settings. Unless it is said below, a deep level stays put while those edges move, so its depth changes by that edge's shift.", "The formation energies and levels are from single points in our DFT code with r²SCAN, at the same k-point, on the structures that VASP relaxed: the perfect cell's and the defect's at charges of +2, +1, 0, −1 and −2. The elements' energies are our DFT code's too, as the chemical potentials are. The structures, the spins, the orbitals that decide which states count and the relaxation that follows a capture are VASP's. So are r²SCAN's own gap and band edges above, and the energy by which the perfect crystal traps a carrier, which therefore compares only roughly with the energies here.", "At a charge of −2, it has 1 S at 1.46 Å, and 2 O atoms have moved 1.3 Å away from it. At a charge of −1, with one unpaired electron and 88% of the atoms' spin on one O, it has 1 S at 1.45 Å, and 2 O atoms have moved 1.0 to 1.1 Å away from it. At a charge of 0, it has 1 O at 1.48 Å and 1 S at 1.56 Å, and 2 O atoms have moved 0.7 Å away from it. At a charge of +1, with one unpaired electron and 88% of the atoms' spin on two O, it has 1 O at 1.34 Å, and 2 O atoms have moved 0.6 to 0.7 Å away from it. At a charge of +2, it has 2 O at 1.39 to 1.53 Å.", "From its element at 0 K, whatever else that would form, it costs 1.10 eV less.", "At a charge of −2 the defect can capture a hole from the valence-band top, which frees 4.23 eV. The atoms then move, and give 1.68 eV to phonons, so the emission peaks at 2.56 eV. Of that relaxation, 0.44 eV is the correction for the cell's size, mostly for the ions' polarisation beyond it. The motion and its forces are only those within the cell. By the forces that set off that motion, the phonons' mean energy is 36 meV, and so the Huang–Rhys factor is 47. That makes the band 0.58 eV wide at half its height in the cold, and 0.75 eV at 300 K. The two states' parabolas cross 0.97 eV up, which is the classical barrier to capture without light. Any error in HSE06's gap passes into these energies. The atoms' path between the two charges isn't known, so the phonons' energy, the Huang–Rhys factor and the barrier can't be trusted. The hole is taken from its band's edge, though by this method it first traps itself in this crystal, by 1.06 eV, which would lower the zero-phonon line by as much. In our tests in GaN, this method's emission peaks were 0.15 to 0.9 eV too low.", "O₂ is taken as no richer than at 1000 K and 1 bar, and all else is at 0 K. With the Fermi level less than 2.79 eV below the conduction-band bottom its energy is below zero, so it would form until it had pushed the Fermi level back.", "The level (+2/+1) lies inside r²SCAN's own valence band, and would leave the gap if it moved with that edge to HSE06's. By this method, the last hole at a charge of +2 is bound hardly more deeply, if at all, than one that traps itself in the perfect crystal, which gains 1.06 eV with its self-interaction avoided. So it may belong or pass to the host, and that charge may not be stable. Each charge's spin was chosen at a k-point that splits degenerate levels, and in PBEsol unless another came close there, so a higher one may be the true one. Only its likeliest places were calculated, so a lower one may have been missed. Only the nearest neighbours are listed, so longer bonds may be left out. HSE06 often makes so wide a gap too narrow, by a few tenths of an eV or, in the widest, by over 2 eV, so levels may lie further from one edge or both than is given, and one just inside the true gap may be missed. The edges' error also passes into the formation energies of charged states, and of those with a shallow or localised carrier.", "The remaining notes are on the crystal's structure and ground state.", "Learned potentials relaxed some other structures of this formula and put them higher, and DFT didn't calculate them, so one may still be lower."]}, "run_times": {"this_property": ["Our DFT code, r²SCAN single point, 7 runs: from 12 s (24 atoms, 36 k-points) to 67 s (97 atoms, 1 k-point, spin-polarised, charged cell) on 4 vCPUs, summing to 4.5 min.", "Our DFT code, HSE06 single point with band energies (24 atoms, 16 k-points, bands at 2 k-points): 74 s on 16 vCPUs (AMD EPYC).", "Our DFT code, r²SCAN single point with band energies (24 atoms, 64 k-points, bands at 4 k-points): 21 s on 4 vCPUs (AMD EPYC).", "Our DFT code, r²SCAN DFPT Γ-point phonons, permittivity and Born charges with their ground state (24 atoms, 36 k-points, further k-points of its own for the field's response): 50 s on 16 vCPUs (AMD EPYC).", "pydefect, finite-size charge corrections, 17 runs: 2 to 3 s each on 4 vCPUs, summing to 38 s.", "Its runs, timed or not, include those on the perfect crystal, and any on an element, but not those behind its hull of competing phases."]}}